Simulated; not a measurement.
{"formula": "W2O3(PO4)2", "space_group": "Pnma", "property": "electric field gradients and quadrupole couplings", "method": {"name": "r²SCAN", "program": "dft", "known_error": "In our tests on 74 crystals, 83 quadrupole couplings of various elements lay typically 10% from the measured ones, and within 25% four times in five, though small ones can be far off."}, "notes": ["The gradients are for atoms at rest. Vzz is the tensor's principal value of largest size. A coupling is the size of eQVzz/h, for the isotope's tabulated quadrupole moment Q (Stone, IAEA, INDC(NDS)-0833, 2021). A site's number counts its element's sites in the structure's order.", "Spin–orbit coupling is left out, which can move the gradients at and beside W. In our tests it moved some heavy elements' by next to nothing, and Bi's in Bi₂Se₃ by over half.", "We haven't compared a gradient at W1 and W2 with measurement, so the known error doesn't cover it.", "The remaining notes are on the crystal's structure and ground state.", "The gap in r²SCAN is typically 20 to 30% too narrow, by our tests."], "caution": "Some of these results are doubtful; see the notes after them.", "structure": {"cell": {"a": 15.841, "b": 6.256, "c": 8.019}, "sites": [["W", "4c", 0.0606, 0.25, 0.2356], ["W", "4c", 0.1975, 0.25, 0.597], ["P", "4c", 0.2449, 0.25, 0.003], ["P", "4c", 0.4153, 0.25, 0.5915], ["O", "4c", 0.1043, 0.25, 0.6985], ["O", "4c", 0.1525, 0.25, 0.0399], ["O", "4c", 0.157, 0.25, 0.376], ["O", "4c", 0.2617, 0.25, 0.8148], ["O", "4c", 0.3278, 0.25, 0.5176], ["O", "4c", 0.4813, 0.25, 0.453], ["O", "4c", 0.4881, 0.25, 0.1097], ["O", "8d", 0.0683, 0.5556, 0.206], ["O", "8d", 0.2095, 0.556, 0.5818]], "relaxed_in": "r²SCAN", "starting_structure": "a calculated one from the Materials Project"}, "values": {"sites": {"W1": {"Vzz_1e21_V_per_m2": -16.5, "asymmetry": 0.09}, "W2": {"Vzz_1e21_V_per_m2": -11.6, "asymmetry": 0.27}, "P1": {"Vzz_1e21_V_per_m2": -2.57, "asymmetry": 0.33}, "P2": {"Vzz_1e21_V_per_m2": -2.66, "asymmetry": 0.17}, "O1": {"Vzz_1e21_V_per_m2": -5.87, "asymmetry": 0.11, "Vzz_axis": "at 13° to its shortest bond (to W)", "isotope": "17O", "quadrupole_coupling_size_MHz": 3.63, "highest_NQR_line_MHz": 1.09}, "O2": {"Vzz_1e21_V_per_m2": 9.39, "asymmetry": 0.08, "Vzz_axis": "towards a neighbouring P", "isotope": "17O", "quadrupole_coupling_size_MHz": 5.81, "highest_NQR_line_MHz": 1.74}, "O3": {"Vzz_1e21_V_per_m2": -4.93, "asymmetry": 0.88, "Vzz_axis": "at 71° to its shortest bond (to W)", "isotope": "17O", "quadrupole_coupling_size_MHz": 3.05, "highest_NQR_line_MHz": 0.823}, "O4": {"Vzz_1e21_V_per_m2": 10.2, "asymmetry": 0.21, "Vzz_axis": "along c", "isotope": "17O", "quadrupole_coupling_size_MHz": 6.29, "highest_NQR_line_MHz": 1.87}, "O5": {"Vzz_1e21_V_per_m2": 9.79, "asymmetry": 0.14, "Vzz_axis": "towards a neighbouring P", "isotope": "17O", "quadrupole_coupling_size_MHz": 6.06, "highest_NQR_line_MHz": 1.81}, "O6": {"Vzz_1e21_V_per_m2": 11.4, "asymmetry": 0.22, "Vzz_axis": "towards a neighbouring P", "isotope": "17O", "quadrupole_coupling_size_MHz": 7.07, "highest_NQR_line_MHz": 2.1}, "O7": {"Vzz_1e21_V_per_m2": -6.14, "asymmetry": 0.09, "Vzz_axis": "towards a neighbouring W", "isotope": "17O", "quadrupole_coupling_size_MHz": 3.8, "highest_NQR_line_MHz": 1.14}, "O8": {"Vzz_1e21_V_per_m2": 10.9, "asymmetry": 0.24, "Vzz_axis": "towards a neighbouring P", "isotope": "17O", "quadrupole_coupling_size_MHz": 6.74, "highest_NQR_line_MHz": 2.0}, "O9": {"Vzz_1e21_V_per_m2": 10.4, "asymmetry": 0.18, "Vzz_axis": "towards a neighbouring P", "isotope": "17O", "quadrupole_coupling_size_MHz": 6.43, "highest_NQR_line_MHz": 1.92}}}, "ground_state": {"method": "r²SCAN", "program": "dft", "energy_above_hull_meV_per_atom": 0, "magnetic_order": "none"}, "notes_on_the_results": {"notes": ["By Löwdin's projections, O6's p orbital along the axis of Vzz holds 1.53 electrons, and the two across it 1.78 each on average; O8's p orbital along the axis of Vzz holds 1.52 electrons, and the two across it 1.75 each on average; O9's p orbital along the axis of Vzz holds 1.53 electrons, and the two across it 1.75 each on average. These counts move charge from anions to cations, so they compare only between sites with like neighbours, and to about 0.03 electron. In our tests such counts followed large changes of a gradient, but not always those of about 10%.", "Where the asymmetry is near 1, Vzz's sign and axis say little."]}, "run_times": {"this_property": ["r²SCAN single point with electric field gradients (60 atoms, 48 k-points): 24 s on 16 vCPUs (AMD EPYC).", "r²SCAN single point (60 atoms, 48 k-points): 40 s on 16 vCPUs (AMD EPYC).", "Together these used 17 vCPU-minutes."]}}